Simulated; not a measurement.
{"material": "amorphous As₁₅Ge₁₄Se₅₁Te₂₀", "family": "selector and phase-change alloys", "design": {"base": "Se", "second": "As", "second_percent": 15, "third": "Te", "third_percent": 20, "fourth": "Ge", "fourth_percent": 14}, "nominal_atomic_percent": {"As": 15.0, "Ge": 14.0, "Se": 51.0, "Te": 20.0}, "method": "One cell of this glass, which learned potentials quenched from the melt and DFT then relaxed. One cell's values scatter about the glass's. The melts were cooled under a load, which was chosen to bring six trial glasses near their measured densities. So fast a quench leaves more disorder than a real glass has, and the composition may really crystallise or unmix. VASP then calculated the cells in r²SCAN+rVV10 at one k-point, without spin. A cell counts as relaxed if no force is over 0.15 eV/Å. A learned potential proposes how the ions follow a strain or a field, and directions in which it slides are pinned. That can leave one cell's modulus a fifth too high. The moduli are Voigt's averages, an upper bound. Neighbours are counted within 0.4 Å of the sum of their covalent radii but not across four-membered rings, and their means are over the atoms. The mean bond length averages each kind of bond's median. The formation energy is from the elements' crystals and molecules, whose runs had their own cutoff and k-meshes, with no correction. The electrons' responses are plain r²SCAN's. The spectrum is of independent electrons on a finer mesh, with the empty bands raised by HSE06's shift. Tauc's line is fitted where α is 100,000 to 400,000 per cm. The index is at 1550 nm, from that spectrum alone. The index leaves out the defects' absorption, below the Tauc gap or under 0.25 eV in r²SCAN. A nearly gapless cell's index can be a fifth from the others'.", "check_against_measurements": {"summary": "Against measurements on chalcogenide films and glasses, this method's mean error, and its root-mean-square error in a change, were: density 3% low and 4% (32 cases, and 1 with no value); Young's modulus 14% low and 20% (32 cases); index 7% high and 11% (18 cases); dielectric constant κ 4% high and 24% (8 cases, and 2 with no value); Tauc gap 22% low and 29% (27 cases). Over amorphous materials of all sorts, they were 1% high and 2% for 50 bond lengths, and 1% high and 13% for 53 coordination numbers. Between like materials the Tauc gap did no better than predicting no change. There were too few cases to judge dielectric constant κ. No formation energy or thermal conductivity was compared.", "properties": {"density": {"bar": "met", "least_change_taken_as_resolved": "10%"}, "Young's modulus": {"bar": "missed, with an error in a change of 20%, against a bar of 13% and 44% for predicting no change", "least_change_taken_as_resolved": "22%"}, "refractive index": {"bar": "missed, with an error in a change of 11%, against a bar of 3.5% and 22% for predicting no change", "least_change_taken_as_resolved": "13%"}, "mean bond length": {"bar": "missed, with an error in a change of 2.7% among films, against a bar of 2% and 22% for predicting no change", "least_change_taken_as_resolved": "4%"}, "mean coordination number": {"bar": "missed, with an error in a change of 13% (15% among films), against a bar of 10% and 69% for predicting no change", "least_change_taken_as_resolved": "17%"}}, "failed": {"Tauc gap, between like materials": "an error in a change of 29%, against a bar of 9% and 24% for predicting no change"}}, "atoms_in_the_cell": {"As": 16, "Ge": 14, "Se": 52, "Te": 20}, "density_g_per_cm3": 4.669, "youngs_modulus_gpa": 17.869, "mean_coordination": 2.471, "mean_bond_length_angstrom": 2.468, "formation_energy_ev_per_atom": -0.084, "bulk_modulus_gpa": 14.037, "shear_modulus_gpa": 6.938, "failures": [], "structure_from_the_learned_potential": {"cubic_cell_side_angstrom": 14.676, "positions_angstrom": {"As": [[11.696, 12.425, 0.595], [0.618, 7.598, 7.349], [7.668, 9.833, 12.495], [1.88, 14.114, 7.748], [1.309, 9.525, 10.719], [6.505, 7.891, 3.435], [6.443, 13.316, 12.546], [4.268, 13.149, 9.788], [11.933, 2.029, 10.978], [9.37, 4.782, 12.379], [11.708, 6.852, 13.742], [9.721, 3.128, 4.533], [6.166, 5.848, 7.673], [9.341, 12.14, 3.48], [13.81, 13.716, 0.659], [0.229, 14.672, 4.453]], "Ge": [[6.324, 13.261, 1.812], [2.099, 4.83, 12.061], [14.451, 7.45, 3.798], [12.263, 5.372, 4.135], [3.476, 4.061, 8.749], [6.246, 4.363, 3.281], [3.077, 12.938, 0.254], [1.08, 12.801, 12.593], [0.274, 2.768, 9.84], [12.206, 3.495, 7.358], [4.54, 5.038, 0.087], [7.045, 0.946, 4.47], [1.11, 5.937, 0.793], [7.614, 7.31, 10.113]], "Se": [[3.076, 14.12, 12.864], [4.912, 11.568, 0.882], [11.235, 6.018, 11.49], [13.85, 14.132, 12.981], [8.099, 5.08, 4.486], [2.553, 2.029, 9.538], [0.121, 9.089, 5.492], [12.64, 10.752, 8.029], [2.362, 5.83, 9.918], [4.231, 13.665, 7.442], [1.073, 12.109, 6.611], [1.438, 11.263, 14.389], [5.805, 3.851, 9.04], [5.79, 0.727, 0.869], [4.611, 7.447, 14.557], [13.789, 4.674, 0.714], [11.247, 5.455, 6.291], [7.391, 6.205, 12.175], [6.31, 14.315, 10.353], [4.984, 9.693, 3.914], [0.165, 3.461, 12.12], [8.523, 12.1, 12.515], [6.572, 4.101, 0.886], [14.61, 5.186, 4.489], [8.501, 12.524, 1.256], [1.664, 6.817, 13.316], [1.542, 1.151, 6.098], [0.739, 11.887, 10.427], [2.721, 4.338, 1.554], [4.764, 6.201, 3.435], [10.605, 8.988, 14.027], [6.078, 13.451, 4.164], [2.914, 4.294, 6.453], [13.756, 13.19, 5.984], [9.155, 9.768, 3.059], [8.675, 9.4, 10.381], [12.172, 7.516, 3.111], [1.267, 7.953, 2.027], [13.589, 0.84, 9.634], [9.96, 5.452, 14.618], [2.647, 14.543, 1.913], [2.017, 9.239, 8.457], [11.098, 3.914, 2.699], [8.499, 6.14, 8.263], [8.836, 1.448, 2.997], [11.686, 12.468, 3.005], [4.156, 3.835, 12.734], [5.193, 2.436, 4.222], [5.404, 7.544, 9.272], [5.079, 10.908, 9.454], [14.195, 4.432, 8.318], [12.7, 1.107, 1.292]], "Te": [[2.066, 12.86, 3.853], [10.334, 14.457, 6.897], [9.72, 8.975, 5.418], [10.229, 1.223, 14.438], [5.055, 10.337, 11.926], [11.91, 12.22, 9.994], [0.356, 2.407, 1.177], [12.229, 8.352, 8.709], [9.375, 12.948, 9.21], [13.761, 8.134, 11.005], [10.264, 0.118, 11.747], [7.383, 1.018, 13.55], [12.858, 10.161, 14.584], [8.007, 1.259, 6.903], [12.337, 1.724, 5.482], [7.866, 10.414, 6.796], [6.885, 8.063, 0.816], [5.464, 9.058, 6.375], [2.779, 6.792, 6.003], [10.378, 3.164, 9.205]]}}, "structure_relaxed_by_dft": {"cubic_cell_side_angstrom": 14.669, "positions_angstrom": {"As": [[11.709, 12.311, 0.694], [0.522, 7.455, 7.326], [7.869, 9.814, 12.48], [2.075, 14.042, 7.486], [1.023, 9.449, 10.797], [6.457, 7.944, 3.409], [6.516, 13.201, 12.679], [4.275, 13.146, 9.848], [11.921, 2.23, 11.065], [9.406, 4.759, 12.289], [11.8, 6.798, 13.619], [9.595, 3.153, 4.534], [6.053, 5.953, 7.595], [9.257, 12.004, 3.484], [13.878, 13.525, 0.675], [0.473, 0.078, 4.323]], "Ge": [[6.249, 13.289, 1.886], [2.172, 4.788, 12.046], [14.49, 7.373, 3.748], [12.315, 5.284, 4.146], [3.378, 3.95, 8.713], [6.233, 4.423, 3.176], [2.996, 13.085, 0.319], [1.145, 12.757, 12.546], [0.307, 2.717, 9.926], [12.257, 3.424, 7.446], [4.605, 5.006, 0.013], [6.842, 1.04, 4.479], [1.154, 5.791, 0.773], [7.624, 7.295, 10.069]], "Se": [[3.106, 14.111, 12.828], [4.763, 11.654, 0.998], [11.175, 6.105, 11.361], [13.811, 13.948, 12.973], [8.109, 5.124, 4.415], [2.547, 1.915, 9.593], [0.192, 8.992, 5.444], [12.471, 11.072, 7.731], [2.347, 5.778, 9.883], [4.462, 13.64, 7.514], [1.113, 12.014, 6.502], [1.498, 11.265, 14.37], [5.725, 3.895, 8.891], [5.734, 0.716, 0.854], [4.671, 7.43, 14.486], [13.857, 4.548, 0.712], [11.278, 5.346, 6.309], [7.428, 6.209, 12.156], [6.238, 14.368, 10.593], [4.953, 9.765, 3.909], [0.211, 3.453, 12.17], [8.696, 12.102, 12.449], [6.668, 4.123, 0.818], [14.659, 5.129, 4.527], [8.401, 12.498, 1.282], [1.728, 6.748, 13.321], [2.331, 0.876, 5.642], [0.901, 11.851, 10.366], [2.826, 4.219, 1.504], [4.736, 6.241, 3.396], [10.676, 8.897, 14.163], [5.998, 13.495, 4.24], [2.661, 4.148, 6.467], [13.654, 14.244, 6.206], [9.278, 9.637, 2.996], [8.684, 9.403, 10.279], [12.195, 7.399, 3.071], [1.326, 7.838, 1.987], [13.479, 0.889, 9.738], [10.116, 5.332, 14.512], [2.435, 0.061, 1.886], [1.717, 9.2, 8.519], [11.182, 3.737, 2.77], [8.423, 6.127, 8.168], [8.65, 1.523, 3.005], [11.585, 12.531, 3.092], [4.212, 3.745, 12.681], [5.065, 2.587, 4.141], [5.387, 7.575, 9.304], [5.165, 10.924, 9.581], [14.167, 4.43, 8.473], [12.947, 0.986, 1.392]], "Te": [[1.548, 12.377, 4.018], [9.86, 14.374, 6.856], [9.713, 8.862, 5.406], [10.353, 1.092, 14.663], [5.235, 10.387, 12.065], [11.784, 12.407, 9.748], [0.653, 2.207, 1.043], [12.219, 8.591, 8.417], [9.152, 13.055, 9.228], [13.113, 8.842, 10.977], [10.351, 0.304, 11.943], [7.545, 0.943, 13.694], [12.905, 10.006, 0.214], [7.726, 1.456, 6.901], [12.543, 1.791, 5.396], [7.898, 10.461, 6.684], [6.91, 8.095, 0.807], [5.451, 9.23, 6.375], [2.851, 6.663, 6.26], [10.313, 3.099, 9.191]]}}, "run_times": ["melt and quench on a learned NEP in LAMMPS, and an anneal on PET-MAD-S 1.6, 6 runs (98 to 102 atoms): 1,187 to 1,801 s each on 4 vCPUs (AMD EPYC).", "r²SCAN+rVV10 relaxation in VASP, 6 runs (98 to 102 atoms): 503 to 2,281 s each on 16 vCPUs (AMD EPYC).", "r²SCAN response to a field in VASP, 3 runs (98 to 102 atoms): 1,247 to 2,367 s each on 16 vCPUs (AMD EPYC, Intel Xeon).", "r²SCAN+rVV10 force constants in VASP, 3 runs (98 to 102 atoms): 698 to 796 s each on 16 vCPUs (AMD EPYC).", "r²SCAN+rVV10 elastic constants in VASP, 6 runs (98 to 102 atoms): 961 to 2,645 s each on 16 vCPUs (AMD EPYC, Intel Xeon).", "HSE06 levels in VASP, 4 runs (98 to 102 atoms): 152 to 669 s each on 16 vCPUs (AMD EPYC, Intel Xeon).", "r²SCAN optical spectrum in VASP, 4 runs (98 to 102 atoms): 445 to 866 s each on 16 vCPUs (AMD EPYC, Intel Xeon).", "r²SCAN response to a field in VASP, with no result: 7,325 s on 16 vCPUs (AMD EPYC)."]}